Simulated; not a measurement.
{"property": "cleavage", "host": "CuAu", "host_structure": "L1₀", "plane": "(1 0 0)", "series": ["The cleavage of L1₀ CuAu", "The cleavage of L1₀ crystals on (1 0 0)"], "definition": "The work of separation is the energy to part the crystal at a cut, per unit area, and so is the sum of the two new faces' energies. The rigid one moves the two sides apart with no atom relaxed, and the traction is its slope with the opening. The cut is the one with the lowest relaxed work that was found in the plane's own cell, and the lowest work also counts any wider cell that was searched. Griffith's toughness is the stress intensity at which a sharp mode-I crack on this plane releases the lowest work, by anisotropic elasticity in plane strain. It is given as a range over the directions of the crack's front. It leaves out lattice trapping and plastic flow, so a ductile metal's real toughness is far higher. The z axis is the plane's normal, so a slab's upper face is (1 0 0).", "method": "r²SCAN in VASP 6.6.1 (a patched build), on 16 atoms that are 16.1 Å thick, in a cell of 3.59 × 4.02 Å, with about 12.5 Å of vacuum once they're apart. The learned potential PET-MAD ranked 2 cuts of the plane's own cell, and searched the lowest for other forms, in 34 relaxations from shakes and bursts of heat. It searched 3 doubled cells and the 2×2 one likewise, for reconstructions and stepped cuts, in 514 more. r²SCAN then relaxed the starts that are listed, and every value and structure here is DFT's. No atom was added or removed, and a reconstruction of a longer period would be missed. Proposed forms in which a layer peels off were left out, since in a metastable crystal they begin another phase. So were clean faces on which the search's heat or hard shakes had put an atom on another element's site, or sunk one metal below another, which takes diffusion. The slab's middle, with 4 of its atoms, was held as in the crystal. The rest was relaxed on 48 k-points, and the energy is on 144 k-points, with Methfessel–Paxton smearing of 0.2 eV and, where its faces differ, a dipole correction. A relaxation had that only if the slab has a gap and its two vacuum levels differ by over 1 eV. The closed cell has the same points in the plane, and its cut was opened by lengthening its third vector, with fewer points along that as it opens, which can move the curve's tail by up to 3% of the work. All values are from plane waves to 600 eV and the PAW datasets Cu_GW and Au_sv_GW. Stresses were corrected for the basis's Pulay stress. The clean cells were run without spin. PBEsol, RPBE and r²SCAN+rVV10 repeated the key energies, and the traction at r²SCAN's peak, as single points on its structures, strained to their own lattices, but for r²SCAN+rVV10, which is on r²SCAN's. The other functionals had the starting moments of r²SCAN's magnetic states, and tried no others. Bader's charges are from critic2. Neighbours are listed out to 3.29 Å, or to 1.22 times the nearest one's distance if that is more, and gaps are those on the k-mesh. There is no spin–orbit coupling, zero-point motion or temperature.", "known_errors": "The main method missed its check against published measurements, most of them taken from abstracts or at second hand: Griffith's toughness was off by 64% (1.3 MPa√m) at the median of 12 measured planes of metallic crystals, and too low in 9, as plastic flow adds to the real one, and the order was right in 60% of the pairs whose measurements differ by over 30%. The plane of lowest toughness was one that is seen to cleave most readily in 36 of 47 crystals. In a sample of planes, a finer k-mesh or a thicker slab moved the work by under 1%, but by 3% where a face reconstructs deeply. Single points in a second code, our DFT code, on the same structures gave most works within 2%, and all within about 4%. With dispersion a slab still attracts its images: twice the vacuum raised such functionals' works by up to 0.013 J/m², which is 3% of a layered crystal's. A harder search of the wider cells was then added wherever a wider form competes, except in metallic elements, but such a plane may have a still lower one. The traction is that of the cut of the lowest rigid work, and on the learned potential another cut's peak is over 10% lower in 4% of planes.", "rigid_work_of_separation_J_per_m2": {"r2SCAN": 2.58, "PBEsol": 2.88, "RPBE": 1.768, "r2SCAN+rVV10": 3.22}, "relaxed_work_of_separation_J_per_m2": {"r2SCAN": 2.55, "PBEsol": 2.85, "RPBE": 1.737, "r2SCAN+rVV10": 3.17}, "agreement_on_the_lowest_work": "The methods span 1.43 J/m², or 56% of their mean size.", "peak_traction_GPa": {"r2SCAN": 18.3, "PBEsol": 20.9, "RPBE": 14.4, "r2SCAN+rVV10": 20.3}, "agreement_on_the_traction": "The methods span 6.5 GPa, or 35% of their mean size.", "opening_at_the_peak_r2SCAN_ang": 0.53, "Griffith_toughness_r2SCAN_MPa_sqrt_m": [0.447, 0.512], "stiffness_along_the_normal_r2SCAN_GPa": 201, "cut": {"bonds_broken_in_the_cell": "4 Cu–Au of 2.70 Å, 2 Cu–Cu of 2.84 Å, 2 Au–Au of 2.84 Å", "outermost_atoms": "1 Cu + 1 Au on both faces", "gap_between_its_atomic_planes_ang": 2.01, "bonds_broken_per_nm2": 55.4, "rigid_work_per_broken_bond_r2SCAN_eV": 0.29}, "perfect_crystal_r2SCAN": {"space_group": "P4/mmm (123)", "conventional_cell_to_which_the_indices_refer": {"a_ang": 4.023, "c_ang": 3.589}, "atoms": [{"element": "Cu", "neighbours_ang": "8 Au at 2.695, 4 Cu at 2.845", "bader_charge_e": 0.34}, {"element": "Au", "neighbours_ang": "8 Cu at 2.695, 4 Au at 2.845", "bader_charge_e": -0.34}]}, "rigid_opening_r2SCAN": {"columns": ["opening_ang", "energy_J_per_m2", "traction_GPa"], "rows": ["0 | 0.0 | -0.11", "0.15 | 0.083 | 10.3", "0.3 | 0.282 | 15.9", "0.45 | 0.537 | 18.0", "0.53 | 0.682 | 18.3", "0.6 | 0.809 | 18.1", "0.8 | 1.155 | 16.4", "1.05 | 1.526 | 13.2", "1.4 | 1.905 | 9.01", "1.9 | 2.238 | 4.94", "2.6 | 2.46 | 1.97", "3.6 | 2.559 | 0.48", "apart | 2.584 | –"]}, "starts_on_the_coarser_mesh_r2SCAN": [{"start": "the rigid cut", "work_J_per_m2": 2.55, "ended": "as the one given"}, {"start": "a shake of the best", "work_J_per_m2": 2.55}], "relaxed_slab_r2SCAN": {"work_function_eV": 4.88, "outermost_atoms_of_either_face": [{"element": "Au", "depth_ang": 0.0, "moved_outwards_ang": -0.01, "moved_sideways_ang": 0.0, "neighbours_ang": "2 Cu at 2.677, 4 Cu at 2.697, 2 Au at 2.854", "bader_charge_e": -0.37}, {"element": "Cu", "depth_ang": 0.1, "moved_outwards_ang": -0.1, "moved_sideways_ang": 0.0, "neighbours_ang": "2 Au at 2.633, 4 Au at 2.697, 2 Cu at 2.759", "bader_charge_e": 0.31}, {"element": "Cu", "depth_ang": 1.99, "moved_outwards_ang": 0.02, "moved_sideways_ang": 0.0, "neighbours_ang": "2 Au at 2.677, 4 Au at 2.696, 2 Au at 2.713, 2 Cu at 2.759, 2 Cu at 2.852", "bader_charge_e": 0.37}, {"element": "Au", "depth_ang": 2.02, "moved_outwards_ang": -0.02, "moved_sideways_ang": 0.0, "neighbours_ang": "2 Cu at 2.633, 2 Cu at 2.675, 4 Cu at 2.696, 2 Au at 2.834, 2 Au at 2.854", "bader_charge_e": -0.32}], "structure": {"cell_ang": [[3.589, 0.0, 0.0], [0.0, 4.023, 0.0], [0.0, 0.0, 26.6]], "atoms_ang": ["Cu 0.000 2.011 6.355", "Au -1.794 0.000 6.257", "Cu 0.000 4.023 8.244", "Au -1.794 2.011 8.282", "Cu 0.000 6.034 10.265", "Au -1.794 4.023 10.278", "Cu 0.000 8.046 12.284", "Au -1.794 6.034 12.284", "Cu 0.000 10.057 14.296", "Au -1.794 8.046 14.296", "Cu 0.000 12.069 16.315", "Au -1.794 10.057 16.302", "Cu 0.000 14.080 18.337", "Au -1.794 12.069 18.298", "Cu 0.000 16.092 20.226", "Au -1.794 14.080 20.323"]}}, "run_times": ["r²SCAN relaxation of the crystal, in VASP (2 atoms): 248 s on 16 vCPUs (AMD EPYC).", "a search of cuts and their faces on the learned potential PET-MAD (16 atoms): 84 s on 16 vCPUs (Intel Xeon).", "r²SCAN relaxation of a slab, in VASP (16 atoms): 779 s on 16 vCPUs (Intel Xeon).", "r²SCAN relaxation of a slab, from a shake, in VASP (16 atoms): 1,567 s on 16 vCPUs (Intel Xeon).", "r²SCAN single point of the closed cell, in VASP (16 atoms): 1,045 s on 16 vCPUs (AMD EPYC).", "r²SCAN single point of a slab, in VASP, 2 runs (16 atoms): 679 to 692 s each on 16 vCPUs (AMD EPYC).", "r²SCAN single point of a partly opened cut, in VASP, 11 runs (16 atoms): 766 to 1,242 s each on 16 vCPUs (AMD EPYC, Intel Xeon).", "PBEsol relaxation of the crystal, in VASP (2 atoms): 95 s on 16 vCPUs (AMD EPYC).", "PBEsol single point of the closed cell, in VASP (16 atoms): 410 s on 16 vCPUs (AMD EPYC).", "PBEsol single point of a slab, in VASP, 2 runs (16 atoms): 359 to 428 s each on 16 vCPUs (AMD EPYC, Intel Xeon).", "PBEsol single point of a partly opened cut, in VASP (16 atoms): 446 s on 16 vCPUs (Intel Xeon).", "RPBE relaxation of the crystal, in VASP (2 atoms): 138 s on 16 vCPUs (AMD EPYC).", "RPBE single point of the closed cell, in VASP (16 atoms): 422 s on 16 vCPUs (AMD EPYC).", "RPBE single point of a slab, in VASP, 2 runs (16 atoms): 404 to 529 s each on 16 vCPUs (AMD EPYC).", "RPBE single point of a partly opened cut, in VASP (16 atoms): 458 s on 16 vCPUs (AMD EPYC).", "r²SCAN+rVV10 single point of the closed cell, in VASP (16 atoms): 841 s on 16 vCPUs (AMD EPYC).", "r²SCAN+rVV10 single point of a slab, in VASP, 2 runs (16 atoms): 672 to 1,088 s each on 16 vCPUs (AMD EPYC, Intel Xeon).", "r²SCAN+rVV10 single point of a partly opened cut, in VASP (16 atoms): 906 s on 16 vCPUs (AMD EPYC).", "a search of faces in a wider cell on the learned potential PET-MAD, 6 runs (32 to 64 atoms): 287 to 1,314 s each on 16 vCPUs (AMD EPYC, Intel Xeon).", "r²SCAN phonons and stiffness of the unstrained crystal, in VASP (32 atoms): 3,026 s on 32 vCPUs (Intel Xeon)."]}